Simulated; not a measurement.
{"formula": "C21H14ClFO2", "space_group": "P-1", "property": "effective masses", "method": {"name": "r²SCAN+rVV10 without spin–orbit coupling or phonons, as the bare bands' conductivity masses, averaged over each edge's carriers at 300 K", "program": "The DFT code and BoltzTraP2 26.3.1"}, "notes": ["A carrier's mass is the harmonic mean over directions.", "The distance to the next band is the least at one k-point, among the states within 0.1 eV of the edge.", "A density-of-states mass gives the effective density of states at 300 K, and can lie under the conductivity mass where a band isn't parabolic.", "Coordinates of k are in the reciprocal axes of the conventional cell.", "The remaining notes are on the crystal's structure and ground state.", "In a crystal of molecules, the gap in r²SCAN+rVV10 was typically 35 to 45% narrower than by G₀W₀ in our tests."], "values": {"electron_mass_mₑ": 16, "electron_masses_by_direction_mₑ": {"at 15° from [1−11]": 9.9, "at 22° from [110]": 19, "at 17° from [111]": 29}, "electron_density_of_states_mass_mₑ": 7.6, "effective_density_of_conduction_states_at_300_K_per_cm3": 5.3e+20, "conduction_bottom_at": "zone-boundary point k = (0.5, 0, −0.5)", "distance_to_the_next_conduction_band_eV": 0.04, "hole_mass_mₑ": 5.6, "hole_masses_by_direction_mₑ": {"at 5° from [1−10]": 3.3, "at 16° from [110]": 6.2, "at 13° from the normal to the ab plane": 13}, "hole_density_of_states_mass_mₑ": 5.1, "effective_density_of_valence_states_at_300_K_per_cm3": 2.9e+20, "valence_top_at": "zone-boundary point k = (0.5, 0, −0.5)", "distance_to_the_next_valence_band_eV": 0.02}, "structure": {"cell": {"a": 8.776, "b": 9.519, "c": 11.296, "alpha": 101.63, "beta": 103.09, "gamma": 113.5}, "sites": [["C", "2i", -0.0095, 0.061, 0.1819], ["C", "2i", 0.0095, 0.6418, 0.6126], ["C", "2i", 0.0164, 0.1606, 0.1068], ["C", "2i", 0.0421, 0.4941, 0.7597], ["C", "2i", 0.1022, 0.3682, 0.9335], ["C", "2i", 0.1155, 0.6132, 0.705], ["C", "2i", 0.142, 0.5961, 0.2804], ["C", "2i", 0.1353, 0.0559, 0.2572], ["C", "2i", 0.173, 0.4512, 0.4268], ["C", "2i", 0.1665, 0.4681, 0.855], ["C", "2i", 0.1859, 0.2551, 0.106], ["C", "2i", 0.2202, 0.3528, 0.0231], ["C", "2i", 0.2503, 0.5699, 0.3743], ["C", "2i", 0.3059, 0.1514, 0.2613], ["C", "2i", 0.3307, 0.2505, 0.1859], ["C", "2i", 0.3355, 0.1021, 0.6391], ["C", "2i", 0.3879, 0.9849, 0.6039], ["C", "2i", 0.3989, 0.2006, 0.7667], ["C", "2i", 0.4366, 0.9415, 0.1735], ["C", "2i", 0.4894, 0.8235, 0.1399], ["C", "2i", 0.4956, 0.0343, 0.3022], ["H", "2i", 0.0381, 0.6913, 0.0819], ["H", "2i", 0.0664, 0.7336, 0.5702], ["H", "2i", 0.0965, 0.835, 0.9522], ["H", "2i", 0.1396, 1.0129, 0.8166], ["H", "2i", 0.2041, 0.6897, 0.2409], ["H", "2i", 0.258, 0.6826, 0.7358], ["H", "2i", 0.2453, 0.1168, 0.5657], ["H", "2i", 0.3585, 0.4183, 0.0323], ["H", "2i", 0.3413, 0.9092, 0.5048], ["H", "2i", 0.3925, 0.6418, 0.4075], ["H", "2i", 0.352, 0.9622, 0.1007], ["H", "2i", 0.3603, 0.2942, 0.7935], ["H", "2i", 0.4634, 0.3241, 0.188], ["H", "2i", 0.4429, 0.7499, 0.04], ["O", "2i", 0.3252, 0.5327, 0.8675], ["O", "2i", 0.4474, 0.1512, 0.3444], ["Cl", "2i", 0.3046, 0.4191, 0.5462], ["F", "2i", 0.1119, 0.9575, 0.3289]], "relaxed_in": "r²SCAN+rVV10", "starting_structure": "a measured one from the Crystallography Open Database"}, "ground_state": {"method": "r²SCAN+rVV10", "program": "dft", "energy_above_hull_meV_per_atom": 249, "magnetic_order": "none"}, "notes_on_the_results": {"notes": ["The remaining notes are on the crystal's structure and ground state.", "Its volume ends 8% smaller than in the measured structure from which it began. The calculation leaves out thermal and zero-point expansion."], "on_the_method": {"known_error": "We have no test on crystals of molecules or on bands as narrow as its electrons' and holes', whose masses depend strongly on the functional, and whose real carriers often hop as small polarons."}}, "run_times": {"this_property": ["r²SCAN+rVV10 single point with band energies, 5 runs (78 atoms, 12 k-points): from 10 s (bands at 1 k-point) to 2.4 min (bands at 263 k-points) on 16 vCPUs (Intel Xeon), summing to 7.7 min.", "BoltzTraP2, band interpolation and Boltzmann transport (78 atoms, 9 bands, 285 irreducible k-points): 3 s on 4 vCPUs (AMD EPYC).", "Together these used 2.1 vCPU-hours."]}}